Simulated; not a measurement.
{"formula": "K2Te", "space_group": "Fm-3m", "property": "an insulator's gap by GW with its levels iterated, and r²SCAN's screening held", "method": {"name": "evGW₀, starting from the crystal as relaxed in r²SCAN+rVV10", "program": "VASP 6.6.1; our DFT code", "as_run": ["evGW₀, by VASP on top of our DFT code's G₀W₀, on the structure that r²SCAN+rVV10 relaxed in our DFT code, without spin–orbit coupling or phonons. The levels in G are iterated, while the orbitals and the screening stay r²SCAN's."], "by_quantity": ["band gap, least direct gap: evGW₀"], "in_general": "The quasiparticle levels are put back into the Green's function until they reproduce themselves, while the orbitals and the screening stay r²SCAN's. That suits s and p semiconductors, and fails where r²SCAN's bands are poor. Spin–orbit coupling and phonons are left out. On nine simple solids it missed measured gaps, with phonons' effect removed, by 0.1 eV on average and 0.4 at worst. Our DFT code calculates the first step and VASP the further cycles. Our own scripts extrapolate the first step in plane waves and k-points, add the cycles' change, and interpolate onto denser bands."}, "notes": ["evGW₀, by VASP on top of our DFT code's G₀W₀, on the structure that r²SCAN+rVV10 relaxed in our DFT code, without spin–orbit coupling or phonons. The levels in G are iterated, while the orbitals and the screening stay r²SCAN's."], "values": {"band_gap_by_evGW₀_in_eV": 4.27, "least_direct_gap_by_evGW₀_in_eV": 4.32}, "structure": {"cell": {"a": 8.12}, "sites": [["K", "8c", 0.25, 0.25, 0.25], ["Te", "4a", 0, 0, 0]], "relaxed_in": "r²SCAN+rVV10", "starting_structure": "a measured one from the Crystallography Open Database"}, "notes_on_the_results": {"notes": ["Band gap by evGW₀: 4.27 eV, indirect, from L to Γ. The least direct gap is 4.32 eV, at Γ. Other k-points, in another valley or along a flat band, lie so near an edge in energy that whether the gap is direct is too close to tell. Taken at face value, the valence band is about as high at a point near k = (0.5, 0.5, 0) as at L. Here k is in the reciprocal axes of the conventional cell.", "Between the two edge states r²SCAN gives a gap of 2.65 eV, one step of GW from it gives 4.03 and evGW₀ gives 4.27.", "One step keeps only the share Z of the correction, 0.77 at the top and 0.83 at the bottom, and iterating the levels restores part of the rest.", "Convergence: the first step is our DFT code's, extrapolated in its k-mesh and basis, with a remainder that is fitted to higher cutoffs in small cells. What the cycles add to it is VASP's, on 16 k-points with the screening cut off at 100 eV. The numerical error is about ±0.08 eV, its largest part from the first step's extrapolations.", "Spin–orbit coupling narrows r²SCAN's gap by 0.20 eV, which isn't included."], "on_the_method": {"caveats": ["The numerical error is about ±0.08 eV, its largest part from the first step's extrapolations."], "uncertainty_of_the_calculation": {"band gap": "0.08 eV"}}}, "run_times": {"this_calculation": ["Our DFT code, G₀W₀@r²SCAN quasiparticle energies with their ground state, 5 runs (3 atoms): from 5 s (16 k-points, 321 bands, 100 eV screening cutoff) to 17 s (4 k-points, 1,291 bands, 260 eV screening cutoff) on 4 vCPUs (AMD EPYC), summing to 44 s.", "Our DFT code, G₀W₀@r²SCAN quasiparticle energies with their ground state (3 atoms, 4 k-points, 2,448 bands, 400 eV screening cutoff): 13 s on 16 vCPUs (AMD EPYC).", "Our DFT code, r²SCAN+rVV10 single point with band energies (3 atoms, 4×4×4 k-mesh, bands at 4 k-points): 4 s on 4 vCPUs (AMD EPYC).", "Our DFT code, r²SCAN single point, 2 runs (3 atoms): 4 s (4×4×4 k-mesh) and 4 s (7×7×7 k-mesh) on 4 vCPUs (AMD EPYC).", "Our DFT code, r²SCAN single point with band energies, 2 runs (3 atoms, 4×4×4 k-mesh): 3 s (bands at 12 k-points) and 4 s (bands at 33 k-points) on 4 vCPUs (AMD EPYC).", "Our DFT code, r²SCAN+SOC single point with band energies (3 atoms, 4×4×4 k-mesh, with a search for the band edges over many further k-points): 6 s on 16 vCPUs (Intel Xeon)."]}}